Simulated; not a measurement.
{"film": "amorphous In–Ga oxide (In:Ga = 1:5)", "defect": "an oxygen vacancy", "method": "Plane-wave PAW DFT in VASP 6.6.1, with the potentials In_d, Ga_d_GW, Zn, O and H, at 450 eV, in a periodic amorphous cell of about 72 metal atoms, made self-consistent at the one k-point (¼, ¼, ¼). Each run begins with a rough one in PBEsol, which in a charged cell gives a BRMIX warning, as it starts from neutral atoms. Every run is a single point at a structure that r²SCAN relaxed in our DFT code, in a cell that a learned potential had quenched. A defect's structure is a minimum from a search about one site. It needn't be the lowest there, nor its charge the stable one. The cell has one defect for about 100 O, and a uniform background cancels any charge. Its O are matched to the perfect film's by the least movement, which also names any vacant site, and a distance from the defect is from the nearest of that site and its H. The O K edge is the absorption of X-rays by one O's 1s electron, in the dipole approximation, as the mean of three polarisations. The cell is made self-consistent, without spin, with a whole 1s electron or half of one taken from that O and from the cell, in the meta-GGA r²SCAN or LAK. With that density held, the empty levels are found at four special k-points. A line's energy is its level, plus the cost in total energy of the whole hole in the same functional, plus one constant for each method, which puts crystalline ZnO's highest peak at 537.6 eV, the median of seven published spectra, which span 1.1 eV. Lines are Gaussians, 1 eV wide at half height, and there are no vibrations or excitations of a second electron. Everything is for 528 to 548 eV. The edge is where the cross-section first reaches 0.25 Mb, the mean energy is weighted by it, and a peak is a maximum that stands out by 3% of the highest. An initial-state shift is the depth of r²SCAN's 1s level with no hole, less the mean in the perfect cell. For that, the levels of the half of the atoms that lie furthest from the defect are aligned with the perfect cell's. The O is the hydroxyl's, or at a vacancy the one within 4 Å whose level the vacancy changes most, up or down. It's compared with the O at the same site of the perfect film. A film's spectrum would be the mean over all its O. The initial-state shifts aren't corrected for the charged defect's periodic images or background. In, Ga and Zn count as bonded to O within 2.65, 2.35 and 2.5 Å, and to H within 2.45, 2.2 and 2.25, and H to O within 1.3.", "film's_making": "The film is modelled by 8 cubic, periodic and stoichiometric cells of 180 atoms, with no surface and no hydrogen of their own. A learned potential cooled each from a melt, at 10 K/ps from 1,900 to 700 K, at no pressure. r²SCAN relaxed the cells to zero pressure, though a cube keeps a shear stress of about 1 GPa, and aged them: it put a vacancy (neutral, and +2) or a proton at each O, or a hydride beside each metal atom, relaxed, undid that and relaxed again, and kept any form that was over 0.04 eV lower with no O–O or metal–metal bond. A wider search can still find lower ones. A sputtered or ALD film isn't made so, and its structure may differ.", "known_errors": "At three sites in r²SCAN with a whole hole, a 3×3×3 mesh in place of the four k-points changed the cross-section by 1% on average, and moved the edge and peaks by at most 0.1 eV, though a faint peak can come or go. No larger cell was tried, and no second code has repeated a spectrum.", "lab_check": "Six measured peaks of crystalline β-Ga₂O₃, In₂O₃ and Mg(OH)₂ were compared with our nearest ones. On the scale that we had fixed beforehand, from the highest peaks of ZnO and MgO, r²SCAN's with a whole hole were 1.0 eV off on average, or 30% of the peaks' spacing, which misses our bar of 15%. That matched different peaks of MgO, so after seeing the spectra we set the scale here on ZnO alone. On it the miss is 0.5 eV (15%) with a whole hole in either functional, which is no fresh test. Half a hole does as well on the oxides, but gives no separate first peak in the hydroxide. The heights weren't checked, and we found no measured spectrum of a film like these or of a defect.", "series": "O K edges: oxygen vacancies in amorphous In–Ga oxide (In:Ga = 1:5)", "cell": {"name": "cell 2, site 125", "atoms_with_no_defect": "In12 Ga60 O108", "side_Å": 12.98, "film's_density_g/cm³": 5.5}, "charge": "+2", "metals_about_the_vacant_site_in_the_perfect_film": "Ga3", "atoms_within_4_Å_of_the_defect_or_described_below,_by_their_numbers_in_this_cell,_xyz_in_Å": "the vacant site: 0.00 0.00 0.00; Ga 48: 1.17 1.42 0.87; O 117: 1.78 0.76 -0.84; Ga 57: 1.40 -1.00 -1.31; Ga 35: -1.63 -1.02 1.23; O 112: -2.17 -0.82 -0.45; O 125: -0.11 -1.19 -2.35; O 132: 1.59 -2.12 0.11; O 126: -0.37 2.00 1.92; O 96: -0.71 -0.51 2.79; O 104: 2.15 0.34 1.98; Ga 64: -1.69 -2.11 -1.79; O 162: -0.90 -2.68 1.61; O 109: 1.38 3.15 0.44; O 101: -0.42 1.58 -3.46; Ga 51: -0.76 1.15 3.60; In 10: 3.16 -1.63 1.59; Ga 40: -0.31 -0.22 -3.91; O 100: 2.72 -1.41 -2.52", "O": "atom 117", "is": "the most changed O within 4 Å", "neighbours_(and_how_many_O_each_metal_has)": "Ga at 1.86 Å (4 O), Ga at 1.93 Å (4 O), Ga at 1.94 Å (4 O)", "from_the_defect_Å": 2.1, "in_the_perfect_film": "Ga at 1.82 Å (4 O), Ga at 1.87 Å (5 O), Ga at 2.01 Å (5 O)", "moved_from_there_Å": 0.41, "initial-state_shift_in_r²SCAN_eV": 0.9, "of_which_the_change_from_the_perfect_film_eV": 1.31, "absorption_in_the_perfect_film": {"cross-section_in_Mb_at_every_0.5_eV_from_528_eV": {"r²SCAN, whole hole": "0.00 0.00 0.00 0.00 0.00 0.00 0.01 0.02 0.08 0.18 0.32 0.55 0.83 0.99 0.98 0.95 0.95 0.86 0.75 0.72 0.76 0.79 0.86 0.95 0.90 0.77 0.67 0.56 0.43 0.33 0.31 0.32 0.36 0.38 0.34 0.31 0.32 0.33 0.35 0.39 0.41", "r²SCAN, half a hole": "0.00 0.00 0.00 0.00 0.00 0.00 0.02 0.05 0.10 0.17 0.26 0.41 0.57 0.73 0.89 1.05 1.08 0.93 0.81 0.79 0.77 0.81 0.98 1.15 1.21 1.14 1.02 0.80 0.55 0.44 0.41 0.44 0.48 0.45 0.40 0.38 0.37 0.38 0.41 0.44 0.46", "LAK, whole hole": "0.00 0.00 0.00 0.00 0.00 0.00 0.01 0.03 0.09 0.18 0.33 0.55 0.82 0.98 0.98 0.92 0.90 0.84 0.74 0.68 0.71 0.76 0.84 0.90 0.85 0.75 0.66 0.55 0.42 0.32 0.30 0.32 0.36 0.37 0.33 0.31 0.31 0.32 0.35 0.38 0.39"}, "peaks_in_eV_(and_Mb)": {"r²SCAN, whole hole": "534.7 (1.00), 539.5 (0.95), 544.4 (0.38)", "r²SCAN, half a hole": "535.8 (1.10), 539.9 (1.21), 544.0 (0.48)", "LAK, whole hole": "534.7 (0.99), 539.5 (0.90), 544.3 (0.37)"}, "edge_eV": {"r²SCAN, whole hole": 532.79, "r²SCAN, half a hole": 532.94, "LAK, whole hole": 532.76}, "mean_energy_eV": {"r²SCAN, whole hole": 538.98, "r²SCAN, half a hole": 539.45, "LAK, whole hole": 538.97}}, "absorption_with_the_defect": {"cross-section_in_Mb_at_every_0.5_eV_from_528_eV": {"r²SCAN, whole hole": "0.00 0.00 0.00 0.00 0.00 0.00 0.00 0.03 0.10 0.19 0.41 0.82 1.12 1.11 0.99 0.89 0.87 0.90 0.91 0.84 0.79 0.79 0.79 0.67 0.59 0.56 0.52 0.48 0.45 0.42 0.39 0.32 0.26 0.25 0.30 0.37 0.40 0.36 0.33 0.35 0.37", "r²SCAN, half a hole": "0.00 0.00 0.00 0.00 0.00 0.00 0.00 0.03 0.10 0.21 0.36 0.56 0.74 0.91 1.04 1.08 1.06 1.05 1.04 1.02 1.00 0.96 0.88 0.84 0.87 0.81 0.73 0.68 0.64 0.59 0.48 0.37 0.31 0.33 0.40 0.46 0.45 0.39 0.38 0.39 0.44", "LAK, whole hole": "0.00 0.00 0.00 0.00 0.00 0.00 0.01 0.06 0.13 0.21 0.45 0.83 1.06 1.05 0.97 0.89 0.87 0.90 0.89 0.81 0.76 0.74 0.74 0.64 0.55 0.53 0.50 0.47 0.44 0.42 0.38 0.31 0.25 0.24 0.30 0.37 0.39 0.35 0.33 0.34 0.36"}, "peaks_in_eV_(and_Mb)": {"r²SCAN, whole hole": "534.2 (1.15), 536.8 (0.92), 545.9 (0.40)", "r²SCAN, half a hole": "535.5 (1.08), 545.7 (0.47)", "LAK, whole hole": "534.2 (1.08), 536.7 (0.90), 545.9 (0.39)"}, "edge_eV": {"r²SCAN, whole hole": 532.7, "r²SCAN, half a hole": 532.66, "LAK, whole hole": 532.64}, "mean_energy_eV": {"r²SCAN, whole hole": 538.67, "r²SCAN, half a hole": 539.11, "LAK, whole hole": 538.61}}, "change_from_the_perfect_film_eV": {"edge": {"r²SCAN, whole hole": -0.09, "r²SCAN, half a hole": -0.29, "LAK, whole hole": -0.12}, "mean energy": {"r²SCAN, whole hole": -0.31, "r²SCAN, half a hole": -0.34, "LAK, whole hole": -0.35}}, "run_times": ["r²SCAN ground state, with core levels and field gradients, in VASP, 2 runs (179 to 180 atoms): 622 to 687 s each on 16 vCPUs (AMD EPYC, Intel Xeon).", "r²SCAN single point with a core hole, and its absorption at that density, in VASP, 2 runs (179 to 180 atoms): 2,385 to 3,064 s each on 16 vCPUs (AMD EPYC, Intel Xeon).", "r²SCAN single point with half a core hole, and its absorption at that density, in VASP, 2 runs (179 to 180 atoms): 2,395 to 2,887 s each on 16 vCPUs (AMD EPYC).", "LAK single point with a core hole, and its absorption at that density, in VASP, 2 runs (179 to 180 atoms): 2,280 to 2,947 s each on 16 vCPUs (AMD EPYC, Intel Xeon).", "LAK ground state, with core levels and field gradients, in VASP, 2 runs (179 to 180 atoms): 851 to 1,006 s each on 16 vCPUs (AMD EPYC)."]}